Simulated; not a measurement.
{"subject": "A step of wet etching: the Si–O bond of SiF₃–OAl(OH)₃⁻, attacked in water by F⁻, with 3 further water molecules", "context": "The cluster is a free molecule that stands for one site of a silicate of Al, with no lattice to hold it. A metal starts with at most four neighbours here, fewer than it has in many solids, and so may react far more easily than its film. Its levels include its uptake of water, which is taken to be fast, so they aren't like for like with a nonmetal's. It can take up only the case's own few waters, which it shares with any second metal, so it may still have too few. The etchant is met in ammonium fluoride and buffered HF. Clusters and etchants are crossed systematically, so this needn't be a workable etch, and one step's rate isn't a film's etch rate.", "cluster_smiles": "[OH][Al-]([OH])([OH])[O:2][Si:1](F)(F)F", "etchant_smiles": "[F-:3]", "numbered_atoms": "1 is the centre, 2 leaves it, and 3 or an atom like it attacks. Protons on N, O, S and halogens are free to move, so the names are of the starting forms.", "total_charge": -2, "method": {"search": "A learned potential (OrbMol-v2), with a correction for the solvent that we fitted to DFT, searched at random for the complexes, intermediates and saddles, with protons passing directly or by way of the other molecules. It kept only paths on which the named etchant breaks the named bond, though a water may bind the centre too, and which leave the cluster's other bonds whole. So an attack by another of the molecules, on another bond or on a capping group may be faster. It also left out structures with a further bridge to a metal, which can be much lower. Most of that search ran on a quicker network that we taught to copy the potential, which then refined the lowest. A second search tried more of the waters on each metal, and other ways of sharing them and their protons, at the minima and saddles of the likelier paths, and a third did so again at those that then seemed to decide the barrier. DFT converged those that seemed clearly lower, and ωB97M-V chose among them. B3LYP-D4 binds each of a metal's ligands about 10 kJ/mol more weakly than ωB97M-V. That, and its liking for H₃O⁺, were then allowed for in choosing those forms, the paths and the side wells. All structures are closed shells, so no path by way of radicals, or of the solid's own electrons and holes, was searched.", "structures_and_vibrations": "B3LYP-D4 in PySCF, in a C-PCM continuum of water with SMD's radii (but at least 2 Å for metals), then converged the lowest candidates, followed each saddle downhill to both its ends by relaxations in short steps, and gave the vibrations, by differences of its forces. Its basis is def2-SVP on H to F, and def2-TZVP on heavier atoms without the main groups' f functions, with diffuse functions on N, chalcogens and halogens. Every structure, vibration and energy here is from DFT or beyond. ", "energies": "Final energies are single points by PySCF, in the def2-TZVPD basis with density fitting, in SMD's continuum of water at 25 °C, with SMD18's radii for Br and I and at least 2 Å for each metal. Elements past Kr have def2's scalar-relativistic core potentials, and there is no other relativity, no spin–orbit coupling and no counterpoise correction. The second continuum is C-PCM, with 1.2 times the van der Waals radii (1.32 Å for H, and at least 2.4 Å for metals) and no surface tensions. The values in a vacuum are on the same structures. There most ions with two or more negative charges don't bind their last electrons, which only the basis holds in. CCSD(T) is a composite estimate of its basis limit in a vacuum, with ωB97M-V's solvation energy added: Hartree–Fock in quadruple zeta, MP2's correlation extrapolated from triple and quadruple zeta (both by PySCF), and Psi4's DLPNO-CCSD(T) less its local MP2 in triple zeta, with its normal cut-offs, but for a tight one on pairs and looser ones on triples. The bases are jun-cc-pV(n+d)Z for H, B to F and Al to Cl, cc-pwCVnZ for the d block, and aug-cc-pwCVnZ less its highest diffuse shell for the heavier p block, with core potentials from Cu on. The d block's outer cores and the heavier p block's d shells are correlated, and other cores are frozen. On 14 small reactions of ours, the local approximation was 0.014 eV (0.6% of their mean size) from canonical CCSD(T) on average, and at most 0.04 eV (3%), and bound every complex a little too weakly.", "charges_and_bond_orders": "Charges, Wiberg's bond orders (both in intrinsic atomic orbitals) and frontier levels are ωB97M-V's in SMD. Atoms are numbered by their lines in that point's own structure, and angles are in degrees.", "free_energies": "A free energy adds to each method's energy the zero-point and thermal terms of a rigid rotor and harmonic oscillator, with Grimme's free-rotor entropy for soft modes, at 1 mol/L. Each state is the lowest arrangement that was found for it, with no symmetry number or entropy of conformers, so values are for one bond. Changes of conformer and of hydrogen bonds, the moves of protons away from an intermediate's centre or within the reactants' and products' complexes, and a metal's uptake of water are all taken to be fast.", "barriers_and_rates": "The barrier is the largest rise in free energy along the path, from the separate reactants, their complex, or any intermediate that is reached before that rise's top. B3LYP-D4, with estimated thermal terms, judges which minima off the path are so reached. But where such a minimum seemed deep enough to raise the barrier, and its way in lay within about 30 kJ/mol of that top, ωB97M-V at 25 °C settles it for all methods. Every method's barrier is along the path that is lowest by ωB97M-V, which needn't be its own lowest. Rates are Eyring's, with no tunnelling or recrossing. The continuum is that of pure water at 25 °C at every temperature, which is a rough stand-in for a hot or concentrated bath, and its own entropy is counted in the energy. Bringing molecules together costs a gas's entropy here, so a barrier from the separate reactants probably grows too fast with temperature, by roughly 15 kJ/mol in 100 K, and these rates give no reliable activation energy."}, "known_errors": "These calculations missed their check against measurements, in every method. On 31 measured rates of molecules in water, ωB97M-V's barriers are 13 kJ/mol (17%) off on average, which is over a hundredfold in rate. It orders 49 of 53 clearly different pairs of molecules' rates rightly, but its differences are about as far off as the measured ones are large. Against 19 etch rates of Si, Ge and their compounds, each taken as one site's barrier, it's 27 kJ/mol (30%) off, and orders only 16 of 21 clear pairs rightly, so it doesn't predict selectivities. Its 22 activation energies are 30 kJ/mol (51%) too low on average. No molecule tested an oxidation, fluoride's attack on Si, or any bond of Si or Ge but Si–O, and nothing tested HfO₂, ZrO₂, a low-k film or any III–V compound but AlN. For Si–O bonds, ωB97M-V's barriers are 13 kJ/mol (19%) too high on average for four methylsiloxanes with H₃O⁺ and OH⁻, but 30 (30%) too low against six etch rates of silica. In our own tests, three new searches in place of the one, with an earlier and less thorough way of following them up, moved 102 barriers by 4 kJ/mol (6%) on average, 13 of them by over 10, and by at most 26. Converging and vibrating the structures again in a triple-zeta basis on every atom moved 21 smaller cases' barriers by 1.2 kJ/mol (1.4%) on average, and by at most 4. The forces leave out the grid's response. Adding it, on a finer grid, moved 34 structures' free energies by 0.3 kJ/mol on average (0.4% of a typical barrier), and by at most 3.", "separate_reactants": {"about": "The zero of every level is the cluster alone at 1 mol/L, and the etchant together with its waters at 1 mol/L, each in the continuum. Its metal has taken up no more water there, so the other levels include any that it then binds.", "cluster": {"centre": "Si6", "centre's_charge": 2.12, "centre's_neighbours": [{"atoms": "Si6–O5", "group": "O(Al), which leaves", "length_ang": 1.558, "bond_order": 0.91, "charge": -1.07, "hydrogen_bonds_accepted": 0}, {"atoms": "Si6–F7", "group": "F", "length_ang": 1.598, "bond_order": 0.64, "charge": -0.58, "hydrogen_bonds_accepted": 0, "angle_from_the_leaving_atom": 114}, {"atoms": "Si6–F8", "group": "F", "length_ang": 1.596, "bond_order": 0.64, "charge": -0.58, "hydrogen_bonds_accepted": 0, "angle_from_the_leaving_atom": 113}, {"atoms": "Si6–F9", "group": "F", "length_ang": 1.598, "bond_order": 0.64, "charge": -0.58, "hydrogen_bonds_accepted": 0, "angle_from_the_leaving_atom": 114}], "highest_filled_eV": -10.439, "lowest_empty_eV": 0.563}, "etchant_with_its_waters": {"molecules": "F⁻ + 3 H₂O", "highest_filled_eV": -11.043, "imaginary_modes_counted_as_real_per_cm": ["44i"]}}, "mechanism": "associative: the centre takes a new group, and the bond breaks afterwards", "lowest_path_found": [{"point": "the reactants' complex", "molecules": "AlSiH₃O₄F₃⁻ + F⁻ + 3 H₂O", "free_energy_at_25_C_kJ_per_mol": {"ωB97M-V": 36.8, "PBE0-D3(BJ)": 36.0, "r²SCAN-D4": 28.7, "LC-ωPBE-D3(BJ)": 41.7, "ωB97M-V in C-PCM": 33.2}, "energy_without_thermal_terms_by_ωB97M-V_kJ_per_mol": -44.3, "centre": "Si6", "centre's_charge": 2.11, "centre's_neighbours": [{"atoms": "Si6–O5", "group": "O(Al), which leaves", "length_ang": 1.556, "bond_order": 0.91, "charge": -1.06, "hydrogen_bonds_accepted": 0}, {"atoms": "Si6–F7", "group": "F", "length_ang": 1.597, "bond_order": 0.64, "charge": -0.58, "hydrogen_bonds_accepted": 0, "angle_from_the_leaving_atom": 115}, {"atoms": "Si6–F8", "group": "F", "length_ang": 1.599, "bond_order": 0.64, "charge": -0.58, "hydrogen_bonds_accepted": 0, "angle_from_the_leaving_atom": 112}, {"atoms": "Si6–F9", "group": "F", "length_ang": 1.595, "bond_order": 0.64, "charge": -0.58, "hydrogen_bonds_accepted": 0, "angle_from_the_leaving_atom": 115}]}, {"point": "saddle 1", "what": "Between the two ends of its descents, Si6–F10 forms.", "unstable_mode_per_cm": "68i", "that_mode_mostly_changes": ["Si6–F10"], "free_energy_at_25_C_kJ_per_mol": {"ωB97M-V": 36.2, "PBE0-D3(BJ)": 39.1, "r²SCAN-D4": 29.1, "LC-ωPBE-D3(BJ)": 43.1, "ωB97M-V in C-PCM": 35.9}, "energy_without_thermal_terms_by_ωB97M-V_kJ_per_mol": -38.6, "note": "By ωB97M-V, with the thermal terms, it lies under a neighbouring minimum, and so is no barrier from that side.", "centre": "Si6", "centre's_charge": 2.08, "centre's_neighbours": [{"atoms": "Si6–O5", "group": "O(Al), which leaves", "length_ang": 1.559, "bond_order": 0.89, "charge": -1.06, "hydrogen_bonds_accepted": 0}, {"atoms": "Si6–F7", "group": "F", "length_ang": 1.598, "bond_order": 0.64, "charge": -0.58, "hydrogen_bonds_accepted": 0, "angle_from_the_leaving_atom": 117}, {"atoms": "Si6–F8", "group": "F", "length_ang": 1.598, "bond_order": 0.64, "charge": -0.58, "hydrogen_bonds_accepted": 0, "angle_from_the_leaving_atom": 119}, {"atoms": "Si6–F9", "group": "F", "length_ang": 1.621, "bond_order": 0.6, "charge": -0.6, "hydrogen_bonds_accepted": 0, "angle_from_the_leaving_atom": 108}, {"atoms": "Si6–F10", "group": "F", "length_ang": 2.615, "bond_order": 0.1, "charge": -0.66, "hydrogen_bonds_accepted": 3, "angle_from_the_leaving_atom": 82}]}, {"point": "intermediate 1", "what": "an adduct", "molecules": "AlSiH₃O₄F₄²⁻ + 3 H₂O", "free_energy_at_25_C_kJ_per_mol": {"ωB97M-V": 1.7, "PBE0-D3(BJ)": 5.8, "r²SCAN-D4": -2.9, "LC-ωPBE-D3(BJ)": 8.9, "ωB97M-V in C-PCM": -5.5}, "energy_without_thermal_terms_by_ωB97M-V_kJ_per_mol": -85.2, "centre": "Si6", "centre's_charge": 2.02, "centre's_neighbours": [{"atoms": "Si6–O5", "group": "O(Al), which leaves", "length_ang": 1.606, "bond_order": 0.79, "charge": -1.08, "hydrogen_bonds_accepted": 0}, {"atoms": "Si6–F7", "group": "F", "length_ang": 1.644, "bond_order": 0.59, "charge": -0.61, "hydrogen_bonds_accepted": 0, "angle_from_the_leaving_atom": 120}, {"atoms": "Si6–F8", "group": "F", "length_ang": 1.644, "bond_order": 0.58, "charge": -0.61, "hydrogen_bonds_accepted": 0, "angle_from_the_leaving_atom": 122}, {"atoms": "Si6–F9", "group": "F", "length_ang": 1.732, "bond_order": 0.48, "charge": -0.63, "hydrogen_bonds_accepted": 1, "angle_from_the_leaving_atom": 94}, {"atoms": "Si6–F10", "group": "F", "length_ang": 1.73, "bond_order": 0.48, "charge": -0.63, "hydrogen_bonds_accepted": 1, "angle_from_the_leaving_atom": 95}]}, {"point": "saddle 2", "what": "Between the two ends of its descents, Si6–O11 forms.", "unstable_mode_per_cm": "97i", "that_mode_mostly_changes": ["Si6–O11"], "free_energy_at_25_C_kJ_per_mol": {"ωB97M-V": 30.9, "PBE0-D3(BJ)": 42.7, "r²SCAN-D4": 28.2, "LC-ωPBE-D3(BJ)": 41.1, "ωB97M-V in C-PCM": 27.4}, "energy_without_thermal_terms_by_ωB97M-V_kJ_per_mol": -54.9, "centre": "Si6", "centre's_charge": 2.0, "centre's_neighbours": [{"atoms": "Si6–O5", "group": "O(Al), which leaves", "length_ang": 1.657, "bond_order": 0.7, "charge": -1.07, "hydrogen_bonds_accepted": 1}, {"atoms": "Si6–F7", "group": "F", "length_ang": 1.711, "bond_order": 0.5, "charge": -0.62, "hydrogen_bonds_accepted": 0, "angle_from_the_leaving_atom": 92}, {"atoms": "Si6–F8", "group": "F", "length_ang": 1.652, "bond_order": 0.56, "charge": -0.62, "hydrogen_bonds_accepted": 0, "angle_from_the_leaving_atom": 105}, {"atoms": "Si6–F9", "group": "F", "length_ang": 1.695, "bond_order": 0.52, "charge": -0.64, "hydrogen_bonds_accepted": 0, "angle_from_the_leaving_atom": 91}, {"atoms": "Si6–F10", "group": "F", "length_ang": 1.679, "bond_order": 0.55, "charge": -0.63, "hydrogen_bonds_accepted": 0, "angle_from_the_leaving_atom": 156}, {"atoms": "Si6–O11", "group": "OH₂", "length_ang": 2.611, "bond_order": 0.11, "charge": -0.78, "hydrogen_bonds_accepted": 0, "angle_from_the_leaving_atom": 80}]}, {"point": "intermediate 2", "what": "an adduct", "molecules": "AlSiH₅O₅F₄²⁻ + 2 H₂O", "free_energy_at_25_C_kJ_per_mol": {"ωB97M-V": 23.1, "PBE0-D3(BJ)": 34.5, "r²SCAN-D4": 19.3, "LC-ωPBE-D3(BJ)": 29.3, "ωB97M-V in C-PCM": 19.8}, "energy_without_thermal_terms_by_ωB97M-V_kJ_per_mol": -62.1, "centre": "Si6", "centre's_charge": 1.96, "centre's_neighbours": [{"atoms": "Si6–O5", "group": "O(Al), which leaves", "length_ang": 1.686, "bond_order": 0.64, "charge": -1.08, "hydrogen_bonds_accepted": 1}, {"atoms": "Si6–F7", "group": "F", "length_ang": 1.711, "bond_order": 0.5, "charge": -0.65, "hydrogen_bonds_accepted": 0, "angle_from_the_leaving_atom": 93}, {"atoms": "Si6–F8", "group": "F", "length_ang": 1.731, "bond_order": 0.47, "charge": -0.63, "hydrogen_bonds_accepted": 1, "angle_from_the_leaving_atom": 92}, {"atoms": "Si6–F9", "group": "F", "length_ang": 1.689, "bond_order": 0.52, "charge": -0.65, "hydrogen_bonds_accepted": 0, "angle_from_the_leaving_atom": 96}, {"atoms": "Si6–F10", "group": "F", "length_ang": 1.716, "bond_order": 0.5, "charge": -0.66, "hydrogen_bonds_accepted": 0, "angle_from_the_leaving_atom": 173}, {"atoms": "Si6–O11", "group": "OH₂", "length_ang": 1.974, "bond_order": 0.34, "charge": -0.71, "hydrogen_bonds_accepted": 0, "angle_from_the_leaving_atom": 90}]}, {"point": "saddle 3", "what": "Between the two ends of its descents, H17 moves from O11 to O13 and H22 moves from O13 to O5.", "unstable_mode_per_cm": "986i", "that_mode_mostly_changes": ["O13–H22", "O5–H22", "O13–H17", "O11–H17"], "free_energy_at_25_C_kJ_per_mol": {"ωB97M-V": 48.3, "PBE0-D3(BJ)": 51.1, "r²SCAN-D4": 32.3, "LC-ωPBE-D3(BJ)": 49.7, "ωB97M-V in C-PCM": 44.9}, "energy_without_thermal_terms_by_ωB97M-V_kJ_per_mol": -27.3, "centre": "Si6", "centre's_charge": 1.97, "centre's_neighbours": [{"atoms": "Si6–O5", "group": "OH(Al), which leaves", "length_ang": 1.757, "bond_order": 0.54, "charge": -0.96, "hydrogen_bonds_accepted": 0}, {"atoms": "Si6–F7", "group": "F", "length_ang": 1.7, "bond_order": 0.52, "charge": -0.65, "hydrogen_bonds_accepted": 0, "angle_from_the_leaving_atom": 175}, {"atoms": "Si6–F8", "group": "F", "length_ang": 1.696, "bond_order": 0.51, "charge": -0.62, "hydrogen_bonds_accepted": 1, "angle_from_the_leaving_atom": 93}, {"atoms": "Si6–F9", "group": "F", "length_ang": 1.696, "bond_order": 0.51, "charge": -0.65, "hydrogen_bonds_accepted": 0, "angle_from_the_leaving_atom": 91}, {"atoms": "Si6–F10", "group": "F", "length_ang": 1.727, "bond_order": 0.47, "charge": -0.63, "hydrogen_bonds_accepted": 1, "angle_from_the_leaving_atom": 90}, {"atoms": "Si6–O11", "group": "OH₂", "length_ang": 1.88, "bond_order": 0.42, "charge": -0.75, "hydrogen_bonds_accepted": 0, "angle_from_the_leaving_atom": 88}], "other_changing_bonds": [{"atoms": "O5–H22", "length_ang": 1.168, "bond_order": 0.45}, {"atoms": "O11–H17", "length_ang": 1.114, "bond_order": 0.52}, {"atoms": "O13–H17", "length_ang": 1.338, "bond_order": 0.32}, {"atoms": "O13–H22", "length_ang": 1.259, "bond_order": 0.38}]}, {"point": "intermediate 3", "what": "an adduct", "molecules": "AlSiH₅O₅F₄²⁻ + 2 H₂O", "free_energy_at_25_C_kJ_per_mol": {"ωB97M-V": 8.9, "PBE0-D3(BJ)": 20.6, "r²SCAN-D4": 8.2, "LC-ωPBE-D3(BJ)": 16.5, "ωB97M-V in C-PCM": 6.4}, "energy_without_thermal_terms_by_ωB97M-V_kJ_per_mol": -84.2, "centre": "Si6", "centre's_charge": 1.97, "centre's_neighbours": [{"atoms": "Si6–O5", "group": "OH(Al), which leaves", "length_ang": 1.871, "bond_order": 0.41, "charge": -0.86, "hydrogen_bonds_accepted": 0}, {"atoms": "Si6–F7", "group": "F", "length_ang": 1.728, "bond_order": 0.48, "charge": -0.63, "hydrogen_bonds_accepted": 1, "angle_from_the_leaving_atom": 89}, {"atoms": "Si6–F8", "group": "F", "length_ang": 1.712, "bond_order": 0.48, "charge": -0.62, "hydrogen_bonds_accepted": 1, "angle_from_the_leaving_atom": 89}, {"atoms": "Si6–F9", "group": "F", "length_ang": 1.709, "bond_order": 0.51, "charge": -0.65, "hydrogen_bonds_accepted": 0, "angle_from_the_leaving_atom": 85}, {"atoms": "Si6–F10", "group": "F", "length_ang": 1.696, "bond_order": 0.52, "charge": -0.65, "hydrogen_bonds_accepted": 0, "angle_from_the_leaving_atom": 175}, {"atoms": "Si6–O11", "group": "OH", "length_ang": 1.734, "bond_order": 0.58, "charge": -0.92, "hydrogen_bonds_accepted": 1, "angle_from_the_leaving_atom": 91}]}, {"point": "saddle 4", "what": "Between the two ends of its descents, Si6–O5 breaks.", "unstable_mode_per_cm": "102i", "that_mode_mostly_changes": ["O5–Si6"], "free_energy_at_25_C_kJ_per_mol": {"ωB97M-V": 38.1, "PBE0-D3(BJ)": 49.1, "r²SCAN-D4": 34.2, "LC-ωPBE-D3(BJ)": 49.0, "ωB97M-V in C-PCM": 35.5}, "energy_without_thermal_terms_by_ωB97M-V_kJ_per_mol": -53.0, "centre": "Si6", "centre's_charge": 2.02, "centre's_neighbours": [{"atoms": "Si6–O5", "group": "OH(Al), which leaves", "length_ang": 2.758, "bond_order": 0.09, "charge": -0.96, "hydrogen_bonds_accepted": 0}, {"atoms": "Si6–F7", "group": "F", "length_ang": 1.686, "bond_order": 0.53, "charge": -0.64, "hydrogen_bonds_accepted": 0, "angle_from_the_leaving_atom": 89}, {"atoms": "Si6–F8", "group": "F", "length_ang": 1.711, "bond_order": 0.5, "charge": -0.62, "hydrogen_bonds_accepted": 1, "angle_from_the_leaving_atom": 82}, {"atoms": "Si6–F9", "group": "F", "length_ang": 1.662, "bond_order": 0.56, "charge": -0.62, "hydrogen_bonds_accepted": 0, "angle_from_the_leaving_atom": 73}, {"atoms": "Si6–F10", "group": "F", "length_ang": 1.643, "bond_order": 0.57, "charge": -0.62, "hydrogen_bonds_accepted": 0, "angle_from_the_leaving_atom": 174}, {"atoms": "Si6–O11", "group": "OH", "length_ang": 1.674, "bond_order": 0.69, "charge": -0.91, "hydrogen_bonds_accepted": 1, "angle_from_the_leaving_atom": 78}]}, {"point": "the products' complex", "molecules": "SiHOF₄⁻ + AlH₄O₄⁻ + 2 H₂O", "free_energy_at_25_C_kJ_per_mol": {"ωB97M-V": 13.8, "PBE0-D3(BJ)": 17.5, "r²SCAN-D4": 7.8, "LC-ωPBE-D3(BJ)": 21.5, "ωB97M-V in C-PCM": 8.5}, "energy_without_thermal_terms_by_ωB97M-V_kJ_per_mol": -74.9, "centre": "Si6", "centre's_charge": 2.03, "centre's_neighbours": [{"atoms": "Si6–O5", "group": "OH(Al), which leaves", "length_ang": 3.906, "bond_order": 0, "charge": -0.97, "hydrogen_bonds_accepted": 1}, {"atoms": "Si6–F7", "group": "F", "length_ang": 1.692, "bond_order": 0.52, "charge": -0.65, "hydrogen_bonds_accepted": 0}, {"atoms": "Si6–F8", "group": "F", "length_ang": 1.717, "bond_order": 0.49, "charge": -0.63, "hydrogen_bonds_accepted": 1}, {"atoms": "Si6–F9", "group": "F", "length_ang": 1.642, "bond_order": 0.59, "charge": -0.61, "hydrogen_bonds_accepted": 0}, {"atoms": "Si6–F10", "group": "F", "length_ang": 1.64, "bond_order": 0.59, "charge": -0.61, "hydrogen_bonds_accepted": 0}, {"atoms": "Si6–O11", "group": "OH", "length_ang": 1.648, "bond_order": 0.74, "charge": -0.92, "hydrogen_bonds_accepted": 1}]}], "barrier": {"at_25_C_kJ_per_mol": {"ωB97M-V": 48.3, "PBE0-D3(BJ)": 51.1, "r²SCAN-D4": 37.1, "LC-ωPBE-D3(BJ)": 49.7, "ωB97M-V in C-PCM": 50.4}, "range_over_the_methods_kJ_per_mol": 14.0, "that_range_as_percent_of_ωB97M-V's_barrier": 29, "by_ωB97M-V_it_runs": "from the separate reactants to saddle 3", "its_parts_by_ωB97M-V_kJ_per_mol": {"energy_in_a_vacuum": 230.7, "the_continuum": -258.0, "zero_point_energy": 3.1, "thermal_enthalpy": -10.5, "minus_T_times_entropy": 83.1}, "the_same_rise_by_the_structures'_B3LYP-D4_kJ_per_mol": 56.5}, "rates": [{"celsius": 25, "barrier_by_ωB97M-V_kJ_per_mol": 48.3, "log10_of_the_rate_per_second_with_1_mol_per_L_of_etchant": {"ωB97M-V": 4.3, "PBE0-D3(BJ)": 3.8, "r²SCAN-D4": 6.3, "LC-ωPBE-D3(BJ)": 4.1, "ωB97M-V in C-PCM": 4.0}}, {"celsius": 80, "barrier_by_ωB97M-V_kJ_per_mol": 62.5, "log10_of_the_rate_per_second_with_1_mol_per_L_of_etchant": {"ωB97M-V": 3.6, "PBE0-D3(BJ)": 3.2, "r²SCAN-D4": 5.7, "LC-ωPBE-D3(BJ)": 3.4, "ωB97M-V in C-PCM": 4.1}}], "net_reaction": {"about": "That bond's reaction with the neutral reagent, between separate molecules in the continuum with no explicit water, each at 1 mol/L but for water, which is pure. Against eight measured equilibria, ωB97M-V's net reactions are 28 kJ/mol (109%) too favourable for the four in which HF replaces a borate's OH, and 6 (47%) off on average for the rest. Against the NBS tables (Wagman et al., J. Phys. Chem. Ref. Data 11, Suppl. 2, 1982), ωB97M-V in SMD hydrates a lone HF 14 kJ/mol (43%) too weakly, and a water 4 kJ/mol (16%) too strongly, which by itself makes the side with HF too high.", "smiles": "F + [OH][Al-]([OH])([OH])[O][Si](F)(F)F >> F[Si](F)(F)F + [OH][Al-]([OH])([OH])[OH]", "free_energy_at_25_C_kJ_per_mol": {"ωB97M-V": 29.8, "PBE0-D3(BJ)": 31.1, "r²SCAN-D4": 26.6, "LC-ωPBE-D3(BJ)": 33.4, "CCSD(T)": 28.3, "ωB97M-V in C-PCM": 38.6}, "energy_without_thermal_terms_by_ωB97M-V_kJ_per_mol": 39.2}, "starts_in_the_search": 10225, "doubts": ["With a charge of -2, the continuum's errors are likely to be much larger than usual."], "series": ["SiF₃ bound to a metal through O, in which what changes is the group that leaves", "SiF₃–OAl(OH)₃⁻ with each etchant"], "structures_ang": {"the separate cluster": ["O 0.251 -2.319 -0.936", "Al 0.578 -0.609 -0.702", "O 2.330 -0.507 -0.770", "O -0.281 0.478 -1.791", "O -0.008 -0.087 0.903", "Si -0.920 0.915 1.673", "F -2.454 0.888 1.229", "F -0.944 0.640 3.246", "F -0.482 2.444 1.530", "H -0.675 -2.593 -0.948", "H 2.725 0.372 -0.695", "H -0.120 0.378 -2.739"], "the reactants' complex": ["O -1.442 -0.278 -1.298", "Al -0.631 1.228 -0.874", "O -1.185 2.660 -1.720", "O -0.780 1.536 0.858", "O 1.064 0.891 -1.268", "Si 2.240 -0.004 -1.755", "F 1.833 -1.128 -2.813", "F 3.382 0.839 -2.490", "F 3.010 -0.779 -0.592", "F -0.006 -2.091 2.280", "O -0.015 -2.455 -0.323", "O 1.265 0.214 2.274", "O -2.127 -0.516 2.213", "H -2.376 -0.362 -1.063", "H -1.134 2.657 -2.686", "H -0.900 2.448 1.154", "H -1.734 0.254 1.747", "H -0.002 -2.329 0.662", "H 0.607 0.750 1.780", "H -0.539 -1.694 -0.664", "H 0.841 -0.684 2.306", "H -1.370 -1.155 2.271"], "saddle 1": ["O -0.741 1.654 2.042", "Al -0.303 -0.055 2.126", "O -1.741 -1.036 1.841", "O 0.486 -0.330 3.673", "O 0.764 -0.510 0.802", "Si 1.841 -0.426 -0.322", "F 1.814 -1.565 -1.442", "F 2.137 0.991 -0.998", "F 3.287 -0.724 0.346", "F -0.254 0.096 -1.799", "O 0.790 0.130 -4.161", "O -1.113 2.295 -0.639", "O -2.033 -1.592 -0.854", "H -0.115 2.286 2.421", "H -2.526 -0.861 2.375", "H 0.855 -1.209 3.834", "H 1.570 -0.441 -4.110", "H 0.398 0.104 -3.242", "H -0.990 2.105 0.320", "H -0.782 1.476 -1.091", "H -1.984 -1.418 0.116", "H -1.360 -0.972 -1.237"], "intermediate 1": ["O 2.258 -0.743 -0.195", "Al 1.072 0.551 0.044", "O 1.640 2.150 -0.466", "O 0.633 0.534 1.762", "O -0.266 0.172 -1.002", "Si -1.813 -0.238 -1.134", "F -2.546 -0.201 -2.604", "F -2.696 -0.709 0.171", "F -1.483 -1.914 -1.425", "F -2.411 1.363 -0.871", "O 0.704 -3.002 -0.128", "O -0.716 3.565 -0.722", "O -0.120 -2.031 2.425", "H 3.036 -0.756 0.378", "H 2.324 2.571 0.071", "H 0.033 1.229 2.066", "H 1.343 -2.245 -0.169", "H 0.125 -2.478 1.587", "H 0.169 3.137 -0.628", "H -1.330 2.807 -0.783", "H -0.071 -2.675 -0.628", "H 0.115 -1.087 2.250"], "saddle 2": ["O 0.894 -0.463 -2.684", "Al -0.395 -0.362 -1.483", "O -1.856 -0.159 -2.448", "O -0.428 -1.819 -0.442", "O -0.076 0.923 -0.325", "Si -1.021 1.689 0.801", "F -2.442 0.978 0.166", "F -1.314 3.186 0.165", "F 0.348 2.155 1.685", "F -1.877 1.841 2.237", "O -0.749 -0.633 1.964", "O 2.550 0.792 0.172", "O 2.257 -2.007 0.321", "H 1.770 -0.701 -2.353", "H -2.581 0.213 -1.925", "H -0.820 -2.635 -0.780", "H -1.613 -0.834 2.350", "H -0.690 -1.197 1.151", "H 1.570 0.914 0.019", "H 2.711 1.206 1.032", "H 2.453 -1.044 0.311", "H 1.307 -2.043 0.066"], "intermediate 2": ["O 0.630 -2.296 0.026", "Al -0.703 -1.235 0.587", "O -1.401 -1.811 2.099", "O -2.012 -1.152 -0.602", "O 0.013 0.346 0.674", "Si 1.482 1.133 0.418", "F 2.262 0.299 1.693", "F 0.868 1.917 -0.998", "F 1.136 2.472 1.388", "F 3.013 1.783 0.000", "O 2.049 -0.334 -0.775", "O -2.061 2.065 0.783", "O -1.231 0.786 -2.397", "H 0.418 -3.039 -0.554", "H -0.792 -1.952 2.837", "H -2.477 -1.963 -0.846", "H 1.590 -1.215 -0.536", "H 3.007 -0.481 -0.746", "H -1.272 1.456 0.743", "H -2.467 1.979 -0.092", "H -1.559 0.062 -1.811", "H -0.492 1.179 -1.890"], "saddle 3": ["O -0.631 1.948 -2.402", "Al 0.540 1.229 -1.300", "O 1.918 0.612 -2.207", "O 0.956 2.467 -0.105", "O -0.216 -0.067 -0.336", "Si 0.327 -1.660 0.169", "F 0.709 -3.224 0.712", "F 1.963 -1.275 -0.059", "F 0.190 -2.254 -1.414", "F 0.407 -1.129 1.810", "O -1.477 -2.098 0.460", "O 0.803 1.526 2.449", "O -2.480 0.103 0.466", "H -0.932 1.401 -3.139", "H 2.355 -0.114 -1.737", "H 1.527 3.200 -0.370", "H -2.088 -1.173 0.566", "H -1.615 -2.662 1.237", "H 0.652 0.579 2.258", "H 0.887 1.928 1.549", "H -2.496 0.494 1.352", "H -1.296 0.169 0.042"], "intermediate 3": ["O -1.785 -0.781 1.787", "Al -0.920 -1.153 0.298", "O -1.962 -1.789 -0.974", "O 0.470 -2.200 0.435", "O -0.289 0.478 -0.209", "Si 1.394 1.238 -0.504", "F 1.162 2.201 0.912", "F 1.558 0.268 -1.905", "F 0.540 2.408 -1.409", "F 2.854 2.036 -0.837", "O 2.144 -0.019 0.427", "O -0.483 1.338 2.993", "O -0.503 -1.045 -3.231", "H -2.121 -1.510 2.325", "H -2.880 -1.489 -0.996", "H 1.265 -1.626 0.472", "H 2.277 0.244 1.347", "H -0.967 0.565 2.616", "H -0.968 1.090 -0.532", "H 0.081 1.647 2.256", "H -1.086 -1.336 -2.492", "H 0.219 -0.564 -2.779"], "saddle 4": ["O -1.493 -1.304 2.008", "Al -1.130 -0.931 0.317", "O -2.314 -1.425 -0.905", "O 0.366 -1.798 -0.094", "O -0.928 0.824 0.319", "Si 1.617 1.679 -0.309", "F 1.627 2.619 1.090", "F 1.348 0.721 -1.702", "F 0.552 2.773 -0.967", "F 3.070 2.232 -0.844", "O 1.919 0.315 0.613", "O 0.770 -0.045 3.142", "O -0.933 -0.244 -3.070", "H -1.484 -2.238 2.258", "H -3.198 -1.037 -0.843", "H 0.483 -2.029 -1.026", "H 1.524 -0.517 0.251", "H 1.215 0.166 2.289", "H -1.306 1.303 -0.429", "H -0.053 -0.504 2.857", "H -1.485 -0.674 -2.376", "H -0.169 0.114 -2.580"], "the products' complex": ["O -1.296 -1.704 1.339", "Al -1.513 -1.239 -0.359", "O -2.953 -2.080 -0.931", "O -0.010 -1.678 -1.199", "O -1.647 0.513 -0.581", "Si 2.120 1.466 -0.973", "F 3.511 1.695 -0.039", "F 0.713 1.342 -1.950", "F 1.446 2.777 -0.252", "F 2.992 1.752 -2.333", "O 1.940 -0.059 -0.375", "O 0.868 -0.293 2.251", "O -1.106 1.769 1.810", "H -2.058 -1.614 1.928", "H -3.291 -1.823 -1.799", "H 0.285 -2.596 -1.137", "H 1.207 -0.630 -0.746", "H 0.097 -0.860 1.991", "H -0.926 0.895 -1.111", "H 1.355 -0.179 1.408", "H -0.373 1.193 2.109", "H -1.362 1.355 0.948"]}, "run_times": ["search by a learned potential (OrbMol-v2) plus a model of solvation, 6 runs (10 to 22 atoms): 97 to 1,748 s each on 16 vCPUs (AMD EPYC, Intel Xeon).", "convergence of saddles, with the descents to their ends, by B3LYP-D4 in C-PCM water, in PySCF, 4 runs (22 atoms): 543 to 883 s each on 8 vCPUs (Intel Xeon).", "relaxation of the lowest candidates by B3LYP-D4 in C-PCM water, in PySCF, 5 runs (22 atoms): 374 to 481 s each on 8 vCPUs (AMD EPYC, Intel Xeon).", "vibrations by B3LYP-D4 in C-PCM water, in PySCF, 10 runs (12 to 22 atoms): 115 to 923 s each on 16 vCPUs (AMD EPYC, Intel Xeon).", "def2-TZVPD single points in PySCF, in four functionals in SMD water, and in ωB97M-V also in C-PCM and a vacuum, 14 runs (2 to 22 atoms): 11 to 1,514 s each on 4 vCPUs (AMD EPYC, Intel Xeon).", "relaxation of the lowest candidates by B3LYP-D4 in C-PCM water, in PySCF, 5 runs (2 to 12 atoms): 12 to 365 s each on 4 vCPUs (AMD EPYC, Intel Xeon).", "vibrations by B3LYP-D4 in C-PCM water, in PySCF, 4 runs (2 to 10 atoms): 7 to 126 s each on 4 vCPUs (AMD EPYC, Intel Xeon).", "search by a learned potential (OrbMol-v2) plus a model of solvation, 3 runs (2 to 9 atoms): 11 to 176 s each on 4 vCPUs (AMD EPYC, Intel Xeon)."]}